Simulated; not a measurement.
{"formula": "Cd3TeS2", "space_group": "Fdd2", "property": "point defect", "of": {"defect": "In on Cd's site", "site": ["Cd", "16b", 0.0182, 0.0783, 0.511]}, "method": {"name": "r²SCAN+rVV10 supercell at one k-point, searched from several starting structures in PBEsol, corrected for its size, and set against HSE06's band edges", "program": "VASP 6.6.1, with our DFT code for the band edges and the permittivity, and pydefect 0.10.1 for the correction"}, "notes": ["Charges from +1 to −1 were calculated, in a supercell of 72 atoms whose images lie 12.1 Å apart. There, at one mean-value k-point, away from Γ, VASP relaxed 14 defect structures with PBEsol, and then, with r²SCAN+rVV10, the best at each charge that the defect held. A relaxation stops, often at its first step in the second functional, once it is predicted to gain under 4 meV more in the first or 8 meV in the second, and that gain is counted. One that runs out of steps may have up to 50 meV left. The size correction (after Kumagai and Oba) uses a static permittivity of 9.8 to 9.9 by axis. Of three sites it is on the one that is lowest at a charge of +1, by 0.08 and 0.09 eV in PBEsol. Its other charges were started only there, and on another site its levels may differ.", "Only the nearest neighbours are listed, so longer bonds may be left out.", "The remaining notes are on the crystal's structure and ground state.", "Without spin–orbit coupling, a narrow gap in r²SCAN+rVV10 of a compound of Sb, Te, Hg or Tl can be too wide as well as too narrow."], "structure": {"cell": {"a": 8.579, "b": 25.74, "c": 12.114}, "sites": [["Cd", "16b", 0.0005, 0.2406, 0], ["Cd", "16b", 0.0184, 0.4186, 0.5164], ["Cd", "16b", 0.0182, 0.0783, 0.511], ["Te", "16b", 0.0017, 0.3295, 0.1331], ["S", "8a", 0, 0, 0.1355], ["S", "8a", 0, 0, 0.6361], ["S", "16b", 0.0006, 0.164, 0.1334]], "relaxed_in": "r²SCAN+rVV10", "starting_structure": "a calculated one from the Alexandria database"}, "values": {"host_band_gap_eV": 1.67, "stable_charges": [1, 0], "transition_levels": [{"charges": "+1/0", "above_valence_band_eV": 1.65, "below_conduction_band_eV": 0.02, "kind": "shallow donor"}], "formation_energy_with_fermi_level_at_valence_band_top_eV": {"+1": -1.2, "0": 0.45, "-1": 2.86}, "formation_energy_with_fermi_level_in_mid_gap_eV": -0.37, "growth_for_these_energies": {"favours_the_defect": "most", "chemical_potentials_from_elements_at_0_K_eV": {"In": -0.01, "Cd": -0.16}, "in_equilibrium_with": ["the phases into which the crystal would decompose, in its place", "solid CdTe from the Materials Project", "solid InTe (structure by analogy)"]}}, "ground_state": {"method": "r²SCAN+rVV10", "program": "our DFT code", "energy_above_hull_meV_per_atom": 23, "magnetic_order": "none"}, "notes_on_the_results": {"notes": ["Aligned by the mean electrostatic potential, HSE06's valence-band top lies 0.28 eV below r²SCAN+rVV10's, and its conduction-band bottom 0.23 eV above r²SCAN+rVV10's, whose gap is 1.17 eV with the supercell's settings. These values leave out spin–orbit coupling, which narrows the ground state's gap by 0.10 eV. Unless it is said below, a deep level stays put while those edges move, so its depth changes by that edge's shift.", "The level (+1/0) is shallow: no deeper state of its electron was found by a search that began in PBEsol, and a hydrogen-like model with a calculated band mass of 0.14 free-electron masses binds it by roughly 0.019 eV. No negative state was found to be stable in the gap (though the crossing (+1/−1) lies only 0.36 eV inside the conduction band).", "At a charge of +1, it has 2 S at 2.48 Å and 2 Te at 2.75 Å, where Cd had 2 S at 2.53 Å and 2 Te at 2.79 Å.", "At a charge of −1 it or the atoms near it can rearrange, but the best such structure that was found misses being stable by 0.74 eV where it comes nearest: it has 2 S at 2.70 to 2.79 Å, 1 Cd at 2.95 Å and 2 Te at 2.98 to 3.27 Å, where Cd had 2 S at 2.53 Å and 2 Te at 2.79 Å, and lies 1.0 Å off the site.", "These energies put the crystal 23 meV per atom above its competing phases of other formulas, which is within the functional's error, so it is taken as level with them, which narrows the chemical potentials' range or fixes them.", "With the Fermi level less than 1.20 eV above the valence-band top its energy is below zero, so it would form until it had pushed the Fermi level back."], "on_the_method": {"known_error": "Twenty donors' levels were 0.15 eV from measured ones on average, but the seven deeper than 0.1 eV were 0.4 off and the worst 1.4; formation energies were 0.5 eV off for Schottky and Frenkel pairs, nearly all in halides, and a like calculation of neutral oxygen vacancies was 0.8 eV off."}}, "run_times": {"this_property": ["Our DFT code, r²SCAN single point (24 atoms, 15 k-points): 34 s on 4 vCPUs (AMD EPYC).", "Our DFT code, r²SCAN single point (24 atoms, 75 k-points): 25 s on 16 vCPUs (AMD EPYC).", "Our DFT code, r²SCAN single point with band energies (24 atoms, 15 k-points, bands at 33 k-points): 31 s on 16 vCPUs (AMD EPYC).", "Our DFT code, r²SCAN single point with band energies (24 atoms, 15 k-points, bands at 4 k-points): 37 s on 4 vCPUs (AMD EPYC).", "Our DFT code, HSE06 single point (24 atoms, 32 k-points): 5.4 min on 32 vCPUs (AMD EPYC).", "Our DFT code, r²SCAN single point with band energies (24 atoms, 32 k-points, bands at 4 k-points): 42 s on 4 vCPUs (AMD EPYC).", "Our DFT code, r²SCAN DFPT Γ-point phonons, permittivity and Born charges with their ground state (24 atoms, 48 k-points, further k-points of its own for the field's response): 7.0 min on 16 vCPUs (AMD EPYC).", "pydefect, finite-size charge corrections, 16 runs: 2 to 3 s each on 4 vCPUs, summing to 33 s.", "Its runs, timed or not, include those on the perfect crystal, and any on an element, but not those behind its hull of competing phases."]}}